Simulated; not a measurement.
{"formula": "NdP3O9·3H2O", "space_group": "P-6", "property": "orbital make-up of the electronic states", "method": {"name": "r²SCAN, with Löwdin's projections of the states", "program": "our DFT code", "known_error": "In our tests on 61 crystals, our DFT code and VASP agreed within 0.05 eV on a centre and 1 point on a share nine times in ten, but another choice of orbitals often changes a share by 10 to 60% of itself, and typically moves a centre by 0.1 eV, or by 0.3 for an early metal's d and 0.7 for a metal's p."}, "notes": ["Our DFT code projects the states on free atoms' orbitals, made orthogonal by Löwdin's method, and our own script averages over energy, so counts and shares are approximate.", "A shell's centre is the mean energy of the middle 80% of its filled states, over all its element's atoms, and its marks are the means around their 10% and 90% points. Its count includes its share of the bonds, so a formally empty shell has one too.", "Energies are from the valence-band top, and states are counted down to −12 eV. A shell may have gaps between its marks, so its centre is a mean and needn't be a level. Weight in a distant band can pull a mark far out, and the centre too.", "The shares of the highest filled and the lowest empty state are means over any states that are degenerate with them. Those within 0.3 eV can differ, since a flatter band nearby can outweigh that state.", "The d shell of Nd is wide enough to take in part of the neighbours' states, so its weight in the filled states can be too high.", "The remaining notes are on the crystal's structure and ground state.", "Nd is calculated as trivalent, with its 4f electrons held in the core, so their moment and levels are left out. Its PAW file is pslibrary's, regenerated with an added f projector that was set by agreement with VASP.", "The gap in r²SCAN is usually too narrow, but the 4f levels that are left out, above all Pr's and Tb's, can really lie inside a wide gap, and make the real one narrower still."], "caution": "Some of these results are doubtful; see the notes after them.", "structure": {"cell": {"a": 6.657, "c": 6.105}, "sites": [["Nd", "1a", 0, 0, 0], ["H", "6l", 0.0402, 0.4909, 0.1249], ["P", "3k", 0.3848, 0.2772, 0.5], ["O", "3j", 0.0324, 0.3977, 0], ["O", "3k", 0.4764, 0.0964, 0.5], ["O", "6l", 0.2653, 0.2595, 0.2894]], "relaxed_in": "r²SCAN", "starting_structure": "a calculated one from the Materials Project"}, "values": {"filled_shells": {"Nd 5d": {"electrons_per_atom": 1.1, "centre_eV": -3.59, "lower_mark_eV": -5.7, "upper_mark_eV": -1.2}, "H 1s": {"electrons_per_atom": 0.3, "centre_eV": -6.19, "lower_mark_eV": -6.8, "upper_mark_eV": -3.6}, "P 3p": {"electrons_per_atom": 1.1, "centre_eV": -5.64, "lower_mark_eV": -10.1, "upper_mark_eV": -1.9}, "O 2p": {"electrons_per_atom": 5.0, "centre_eV": -2.9, "lower_mark_eV": -7.1, "upper_mark_eV": -0.4}}, "shares_within_0.3_eV_of_the_valence_band_top_percent": {"O 2p": 98, "the rest": 1}, "shares_within_0.3_eV_of_the_conduction_band_bottom_percent": {"H 1s": 22, "O 2p": 4, "P 3p": 1, "the rest": 73}, "shares_of_the_highest_filled_state_percent": {"O 2p": 99, "the rest": 1}, "shares_of_the_lowest_empty_state_percent": {"H 1s": 21, "O 2p": 3, "the rest": 76}}, "ground_state": {"method": "r²SCAN", "program": "our DFT code", "energy_above_hull_meV_per_atom": 32, "magnetic_order_without_4f_moments": "none"}, "notes_on_the_results": {"notes": ["What a shell has below the lowest energy that is counted, as in the 2s bands of N, O and F, is left out, so its count can be short. That limit may run through a band here, so the marks and centres of P 3p may depend on it.", "The rest of the states lies in shells that aren't named, such as most elements' outer s, or in no orbital, as between the atoms. At the conduction-band bottom it is so large that the named shells are a poor description. Most metals' empty p shells aren't projected on, so their neighbours' counts and shares take in part of that weight."]}, "run_times": {"this_property": ["Our DFT code, r²SCAN single point with density of states (22 atoms, 100 k-points, 900-point k-mesh for the density of states): 21 s on 16 vCPUs (AMD EPYC)."]}}